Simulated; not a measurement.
{"formula": "Ti2O3", "space_group": "R-3c", "property": "the elastic constants, and the bulk, shear and Young's moduli", "method": {"name": "small strains, starting from the crystal as relaxed in PBE", "program": "our DFT code", "run_in": "PBE", "as_run": ["Our DFT code strained the relaxed crystal, in PBE."], "in_general": "The cell is strained slightly along each independent direction, its atoms are relaxed, and the elastic constants are read from the stresses, in the ground state's own method and magnetic order. The moduli are Hill's means for a dense polycrystal at 0 K. They say how a perfect crystal gives at first, and nothing of when it yields or breaks. Our DFT code, VASP or ABINIT gives the forces and stresses, and our own scripts fit the constants to them. Outside our DFT code they also relax the atoms, and they correct VASP's stress for its cutoff."}, "notes": ["Our DFT code strained the relaxed crystal, in PBE."], "values": {"bulk_modulus_in_GPa": 213, "shear_modulus_in_GPa": 87, "Young's_modulus_in_GPa": 229}, "structure": {"cell": {"a": 5.103, "c": 13.992}, "sites": [["Ti", "12c", 0, 0, 0.1548], ["O", "18e", 0.3123, 0, 0.25]], "relaxed_in": "PBE", "starting_structure": "a measured one from the Crystallography Open Database"}, "notes_on_the_results": {"notes": ["Elastic constants in GPa (atoms relaxed under strains of about 2%, x along a and y in the plane of a and b): C₁₁ = 330, C₁₂ = 157, C₁₃ = 158, C₃₃ = 307, C₄₄ = 92.4, C₁₄ = −5.8.", "A polycrystal, by Hill's mean: bulk modulus 213 GPa, shear modulus 86.8 GPa, Young's modulus 229 GPa, Poisson's ratio 0.32."]}, "run_times": {"this_calculation": ["Our DFT code, PBE relaxation in a fixed cell for the elastic constants, 4 runs (10 atoms, 13×13×13 k-mesh): from 52 s (5 steps) to 83 s (6 steps) on 16 vCPUs, summing to 4.6 min."]}}